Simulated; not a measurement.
{"formula": "BaSb2", "space_group": "P2_1/m", "property": "surface energy and work function", "of": {"face": "(1 0 0)", "termination": "Ba, with Sb at 1.24 Å beneath it as cut"}, "method": {"name": "r²SCAN+rVV10 on a slab", "program": "dft", "known_error": "In our r²SCAN tests, work functions were 0.2 eV too low on average and up to 0.7 (37 faces of 16 crystals), and five elements' mean surface energies within 21% of measurement; compounds' are untested."}, "notes": ["The surface stress is rough: in our test on one face of a metal, it went from 0.8 to 1.9 N/m with the mesh and the thickness.", "The cut breaks 19.3 Ba–Sb (3.55 to 4.01 Å) bonds per nm², for the two new faces together.", "The slab is bare and stoichiometric. A learned potential (PET-OMat) chose its cut and starting positions, from which r²SCAN+rVV10 relaxed it, with its middle held. A reconstruction may have been missed, and no other thickness was tried.", "The values leave out spin–orbit coupling."], "caution": "The crystal's structure or ground state is in some doubt; see the notes after the results.", "values": {"surface_energy_J_per_m2": 0.64, "work_function_eV": 2.05, "tensile_surface_stress_averaged_over_directions_N_per_m": 0.3, "outer_atoms_move_out_from_slab_middle_A": {"Ba": -0.31}}, "structure": {"cell": {"a": 5.194, "b": 4.388, "c": 9.469, "beta": 101.13}, "sites": [["Ba", "2e", 0.0859, 0.25, 0.2152], ["Sb", "2e", 0.4536, 0.25, 0.8965], ["Sb", "2e", 0.6704, 0.25, 0.4782]], "relaxed_in": "r²SCAN+rVV10", "starting_structure": "a calculated one from the Materials Project", "slab": {"atoms": 18, "thickness_A": 15.3, "surface_cell": {"a": 4.39, "b": 9.47, "gamma": 90.0}}}, "ground_state": {"method": "r²SCAN+rVV10", "program": "dft", "energy_above_hull_meV_per_atom": 0, "magnetic_order": "none"}, "notes_on_the_results": {"notes": ["The remaining notes are on the crystal's structure and ground state.", "The ground state's bands, in r²SCAN+rVV10, touch or overlap only slightly, and that functional can close a real gap."]}, "run_times": {"this_property": ["The learned potential PET-OMat, first guess at the structure, which DFT may not use (6 atoms): 9 s on 4 vCPUs (AMD EPYC).", "The learned potential PET-OMat, screening and relaxations of candidate slabs, 3 runs (at most 112 atoms): from 32 s (1 face) to 2.0 min (14 faces) on 16 vCPUs, summing to 3.1 min.", "r²SCAN+rVV10 relaxation in a fixed cell, 5 runs (cell with vacuum): from 23 s (12 atoms, 63 k-points, 7 steps) to 1.8 min (24 atoms, 36 k-points, 7 steps) on 16 vCPUs (AMD EPYC), summing to 4.5 min.", "r²SCAN+rVV10 single point, 9 runs: from 15 s (6 atoms, 1,014 k-points) to 66 s (24 atoms, 64 k-points, cell with vacuum) on 16 vCPUs (AMD EPYC), summing to 4.5 min.", "Together these used 3.2 vCPU-hours.", "These runs were for 5 cuts of its faces together."]}}